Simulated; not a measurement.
{"formula": "Pd2S3", "space_group": "Pmmn", "property": "band gap", "method": {"name": "HSE06, without phonons or spin–orbit coupling, but for the values that name the coupling", "program": "dft", "known_error": "In our tests on nine compounds of Pd, Pt or Ir without moments, none an oxide, fluoride or chloride, HSE06 missed the measured gap by 0.3 eV on average, either way."}, "notes": ["Coordinates of k are in the reciprocal axes of the conventional cell."], "values": {"band_gap_eV": 1.07, "gap_type": "indirect", "valence_top_at": "Γ", "conduction_bottom_at": "zone-boundary point k = (0.5, 0.5, 0.5)", "least_direct_gap_eV": 1.22, "least_direct_gap_at": "Γ", "band_gap_with_spin_orbit_eV": 1.06}, "structure": {"origin_choice": 2, "cell": {"a": 5.713, "b": 5.791, "c": 6.409}, "sites": [["Pd", "4c", 0, 0, 0], ["S", "2a", 0.25, 0.25, 0.2001], ["S", "4e", 0.25, 0.0701, 0.7194]], "relaxed_in": "r²SCAN+rVV10", "starting_structure": "a calculated one from the Open Quantum Materials Database"}, "ground_state": {"method": "r²SCAN+rVV10", "program": "dft", "energy_above_hull_meV_per_atom": 85, "band_gap_eV": 0.24, "magnetic_order": "none"}, "notes_on_the_results": {"notes": ["The gap with spin–orbit coupling is HSE06's, less the 0.01 eV that the coupling takes from the gap in r²SCAN on this structure."]}, "run_times": {"this_property": ["HSE06 single point with band energies (10 atoms, 5×5×5 k-mesh, bands at 6 k-points): 20 s on 16 vCPUs (AMD EPYC).", "r²SCAN single point, 2 runs (10 atoms): 7 s (48 k-points) and 15 s (200 k-points) on 4 vCPUs (AMD EPYC).", "r²SCAN single point with band energies (10 atoms, 120 k-points, bands at 139 k-points): 10 s on 16 vCPUs (AMD EPYC).", "r²SCAN single point with band energies (10 atoms, 120 k-points, bands at 16 k-points): 13 s on 4 vCPUs (AMD EPYC).", "r²SCAN+SOC single point with band energies (10 atoms, 96 k-points, with a search for the band edges over many further k-points): 15 s on 16 vCPUs (AMD EPYC).", "Together these used 14 vCPU-minutes.", "Of these, the runs added for a study of the band edges with spin–orbit coupling (methods run: r²SCAN, r²SCAN+SOC) used 9.0 vCPU-minutes.", "A calculation may also rest on runs that weren't added for it."]}}